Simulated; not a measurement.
{"formula": "La8CoAu2", "space_group": "C2/m", "property": "orbital make-up of the electronic states", "method": {"name": "r²SCAN, with Löwdin's projections of the states", "program": "our DFT code", "known_error": "In our tests on 61 crystals, our DFT code and VASP agreed within 0.05 eV on a centre and 1 point on a share nine times in ten, but another choice of orbitals often changes a share by 10 to 60% of itself, and typically moves a centre by 0.1 eV, or by 0.3 for an early metal's d and 0.7 for a metal's p."}, "notes": ["Our DFT code projects the states on free atoms' orbitals, made orthogonal by Löwdin's method, and our own script averages over energy, so counts and shares are approximate.", "A shell's centre is the mean energy of the middle 80% of its filled states, over all its element's atoms, and its marks are the means around their 10% and 90% points. Its count includes its share of the bonds, so a formally empty shell has one too.", "Energies are from the Fermi level, and states are counted down to −12 eV, or −17 for La 5d. A shell may have gaps between its marks, so its centre is a mean and needn't be a level. Weight in a distant band can pull a mark far out, and the centre too.", "Densities of states are of both spins, and are converged to about 5%, except beside narrow peaks and in dips. Those at the Fermi level are averaged over about 0.1 eV, so beside a steep edge they take in its tail.", "The rest of the states lies in shells that aren't named, such as most elements' outer s, or in no orbital, as between the atoms. Most metals' empty p shells aren't projected on, so their neighbours' counts and shares take in part of that weight.", "The d shell of La is wide enough to take in part of the neighbours' states, so its weight in the filled states and at the Fermi level can be too high.", "The f shell of La is empty in the free atom, so its count is mixed in from other states, and its weight in the filled states and at the Fermi level depends much on the projection.", "These states are calculated without spin–orbit coupling, which would split Au 5d.", "The remaining notes are on the crystal's structure and ground state.", "r²SCAN puts the magnetic metals Cr, Fe and Co too low in energy beside many of their compounds, so one that has been made can seem unstable, most of all where that element is among its competing phases.", "r²SCAN can give a metal moments that are too large, or that the real one lacks, and can choose the wrong order."], "values": {"filled_shells": {"La 5d": {"electrons_per_atom": 2.2, "centre_eV": -1.2, "lower_mark_eV": -3.8, "upper_mark_eV": -0.2}, "La 4f": {"electrons_per_atom": 0.1, "centre_eV": -1.14, "lower_mark_eV": -4.2, "upper_mark_eV": -0.1}, "Co 3d": {"electrons_per_atom": 7.9, "centre_eV": -1.7, "lower_mark_eV": -2.2, "upper_mark_eV": -1.2}, "Au 5d": {"electrons_per_atom": 9.5, "centre_eV": -5.11, "lower_mark_eV": -5.3, "upper_mark_eV": -5.0}}, "states_at_the_fermi_level_per_eV_per_atom": 0.98, "mean_states_per_eV_per_atom_in_ranges_from_the_fermi_level": {"−1.5 to 0 eV": 1.09, "−0.3 to 0 eV": 1.01, "0 to 0.3 eV": 1.03, "0 to 1.5 eV": 1.46}, "shares_at_the_fermi_level_percent": {"La 5d": 74, "La 4f": 8, "Co 3d": 3, "Au 5d": 1, "the rest": 15}, "states_at_the_fermi_level_per_eV_per_atom_of_its_element": {"La 5d": 0.99, "La 4f": 0.11, "Co 3d": 0.27, "Au 5d": 0.057}}, "structure": {"cell": {"a": 19.367, "b": 3.987, "c": 9.312, "beta": 93.53}, "sites": [["La", "4i", 0.0905, 0, 0.5134], ["La", "4i", 0.1535, 0, 0.9916], ["La", "4i", 0.2766, 0, 0.6621], ["La", "4i", 0.4951, 0, 0.807], ["Co", "2a", 0, 0, 0], ["Au", "4i", 0.3361, 0, 0.2651]], "relaxed_in": "r²SCAN", "starting_structure": "a calculated one from the Alexandria database"}, "ground_state": {"method": "r²SCAN", "program": "our DFT code", "energy_above_hull_meV_per_atom": 48, "magnetic_order": "ferromagnetic", "kind_of_order_is_decided_in_this_method": false}, "notes_on_the_results": {"notes": ["Within 1.5 eV of the Fermi level the density of states, per eV and atom and averaged over about 0.1 eV, is highest (2.10) at the upper end of that range. Within 1.5 eV of the Fermi level it is lowest (0.92) at −0.90 eV."]}, "run_times": {"this_property": ["Our DFT code, r²SCAN single point with density of states (11 atoms, 324 k-points, 2,023-point k-mesh for the density of states, spin-polarised): 5.5 min on 16 vCPUs (AMD EPYC)."]}}